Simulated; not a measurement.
{"formula": "Rb2NaEuBr6", "space_group": "Fm-3m", "property": "band gap", "method": {"name": "HSE06, without phonons or spin–orbit coupling", "program": "dft", "known_error": "We have no test on trivalent europium, whose empty 4f level may set the gap, and in our tests on three chalcogenides of divalent europium, whose gaps start from 4f levels, HSE06 was 1 to 1.5 eV narrower than the measured gap."}, "notes": ["Whether the gap is direct is judged in the zone of the magnetic cell, which is twice as large as the crystal's primitive cell and folds its bands.", "HSE06 with spin–orbit coupling isn't set up here for magnets.", "Spin–orbit coupling, which is left out, splits a partly filled f shell, and may change this gap markedly.", "The remaining notes are on the crystal's structure and ground state.", "r²SCAN puts Eu's filled 4f levels too high, which narrows the gap of a compound of divalent Eu or closes it, and its volume can be 5% too small. It also binds trivalent Eu too weakly, by about 0.6 eV for each Eu atom beyond its usual error, in our test against measurement.", "r²SCAN+rVV10 can choose the wrong magnetic order, or give one to a crystal that really has none."], "caution": "The crystal's structure or ground state is in some doubt; see the notes after the results.", "values": {"band_gap_eV": 1.59, "gap_type": "indirect, but nearly direct", "least_direct_gap_eV": 1.62, "band_gap_with_spin_orbit_eV": null}, "structure": {"cell": {"a": 11.236}, "sites": [["Rb", "8c", 0.25, 0.25, 0.25], ["Na", "4a", 0, 0, 0], ["Eu", "4b", 0.5, 0.5, 0.5], ["Br", "24e", 0.2497, 0, 0]], "relaxed_in": "r²SCAN+rVV10", "starting_structure": "a calculated one from the Alexandria database"}, "ground_state": {"method": "r²SCAN+rVV10", "program": "dft", "energy_above_hull_meV_per_atom": 55, "band_gap_eV": 0.23, "magnetic_order": "antiferromagnetic", "kind_of_order_is_decided_in_this_method": false}, "notes_on_the_results": {"notes": ["The remaining notes are on the crystal's structure and ground state.", "Its Eu has a moment of about 6 μB, which marks it as trivalent, or nearly so. The real trivalent ion has no moment in its ground state, since its orbital moment, which is left out here, cancels its spin. r²SCAN+rVV10 also puts its one empty majority-spin 4f level at or just above the Fermi level, which closes any real gap or makes it far too narrow.", "The magnetic order is undecided, since the lowest states are too close to rank with confidence. The spins lie 7.9 Å or more apart and hardly couple, so they would be paramagnetic at all but the lowest temperatures.", "A distortion to a lower symmetry strains the crystal by up to 1.8% and shifts atoms by up to 0.04 Å, which is averaged out in the structure that is given."]}, "run_times": {"this_property": ["HSE06 single point with band energies (20 atoms, 15 k-points, bands at 6 k-points, spin-polarised): 42 s on 32 vCPUs (AMD EPYC)."]}}